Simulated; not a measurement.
{"formula": "FeAu2CrS4", "space_group": "P-3m1", "property": "band gap", "method": {"name": "HSE06, without phonons or spin–orbit coupling, but for the values that name the coupling", "program": "dft", "known_error": "In our tests on 44 magnetic insulators of 3d metals, HSE06 missed the measured gap, mostly an edge of absorption, by 0.7 eV on average, and was usually too wide."}, "notes": ["Whether the gap is direct is judged in the zone of the magnetic cell, which is twice as large as the crystal's primitive cell and folds its bands.", "HSE06 can open a false gap in a magnetic chalcogenide, pnictide or intermetallic compound of V, Cr, Fe, Co or Ni that is really a metal, or make a real gap far too wide: in one of our tests three times the measured one.", "That is with the moments along c, and is only an estimate, since a magnet's band edges may be other states in the two methods.", "The remaining notes are on the crystal's structure and ground state.", "r²SCAN's large moments can open a gap in a chalcogenide or pnictide of Fe, Co or Ni that is really a metal, as FeSe is, though a real gap may also be over twice as wide.", "r²SCAN can choose the wrong magnetic order, or give one to a crystal that really has none."], "caution": "The crystal's structure or ground state is in some doubt; see the notes after the results.", "structure": {"cell": {"a": 3.422, "c": 14.234}, "sites": [["Fe", "1a", 0, 0, 0], ["Au", "2d", "1/3", "2/3", 0.245], ["Cr", "1b", 0, 0, 0.5], ["S", "2d", "1/3", "2/3", 0.0835], ["S", "2d", "1/3", "2/3", 0.4075]], "relaxed_in": "r²SCAN", "starting_structure": "a calculated one from the Open Quantum Materials Database"}, "values": {"band_gap_eV": 1.36, "gap_type": "indirect", "least_direct_gap_eV": 1.51, "band_gap_with_spin_orbit_eV": 1.28}, "ground_state": {"method": "r²SCAN", "program": "dft", "energy_above_hull_meV_per_atom": 35, "band_gap_eV": 0.43, "band_gap_with_spin_orbit_eV": 0.36, "magnetic_order": "antiferromagnetic"}, "notes_on_the_results": {"notes": ["The gap with spin–orbit coupling is HSE06's, less the 0.08 eV that the coupling takes from the gap in r²SCAN on this structure.", "The coupling changes the ground state's gap by at most a third, and on average narrows its direct gaps by under a third of the least one, so the bands are taken not to be inverted by it.", "The remaining notes are on the crystal's structure and ground state.", "In its magnetic order, a distortion strains the crystal by up to 0.3% and shifts atoms by up to 0.02 Å, which is averaged out in the structure that is given."]}, "run_times": {"this_property": ["HSE06 single point with band energies (16 atoms, 24 k-points, bands at 9 k-points, spin-polarised): 45 s on 16 vCPUs (AMD EPYC)."]}}